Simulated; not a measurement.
{"formula": "C10H9N3O2", "space_group": "P-1", "property": "band gap", "method": {"name": "HSE06, without phonons or spin–orbit coupling, but for the values that name the coupling", "program": "dft", "known_error": ""}, "notes": ["HSE06's band edges were sought on its k-mesh, at points where the ground state's bands lie at or near their edges, and where its own levels pointed to a narrower gap. So a place that symmetry doesn't fix is usually taken from those bands, and is only rough.", "Coordinates of k are in the reciprocal axes of the conventional cell."], "values": {"band_gap_eV": 2.69, "gap_type": "indirect, but nearly direct", "valence_top_at": "near k = (0.48, 0.21, −0.52)", "conduction_bottom_at": "zone-boundary point k = (0.5, 0, 0)", "least_direct_gap_eV": 2.71, "least_direct_gap_at": "zone-boundary point k = (0.5, 0, 0)", "band_gap_with_spin_orbit_eV": 2.69}, "structure": {"cell": {"a": 4.177, "b": 8.192, "c": 13.426, "alpha": 96.28, "beta": 97.78, "gamma": 96.64}, "sites": [["C", "2i", 0.0093, 0.0658, 0.3116], ["C", "2i", 0.1008, 0.831, 0.4103], ["C", "2i", 0.1757, 0.9202, 0.3378], ["C", "2i", 0.2417, 0.5013, 0.7956], ["C", "2i", 0.2724, 0.5696, 0.8952], ["C", "2i", 0.3381, 0.1948, 0.1309], ["C", "2i", 0.3745, 0.2653, 0.2315], ["C", "2i", 0.4169, 0.5853, 0.7303], ["C", "2i", 0.4481, 0.5611, 0.6262], ["C", "2i", 0.4783, 0.7192, 0.9296], ["H", "2i", 0.086, 0.1396, 0.5443], ["H", "2i", 0.0851, 0.3858, 0.7689], ["H", "2i", 0.1335, 0.962, 0.7642], ["H", "2i", 0.1539, 0.9034, 0.6342], ["H", "2i", 0.1394, 0.509, 0.9474], ["H", "2i", 0.1828, 0.0804, 0.101], ["H", "2i", 0.2213, 0.7244, 0.4262], ["H", "2i", 0.3575, 0.8863, 0.2912], ["H", "2i", 0.3311, 0.4627, 0.5679], ["O", "2i", 0.2922, 0.0931, 0.931], ["O", "2i", 0.2951, 0.7311, 0.0846], ["N", "2i", 0.237, 0.214, 0.311], ["N", "2i", 0.3459, 0.318, 0.3969], ["N", "2i", 0.4949, 0.7901, 0.0347]], "relaxed_in": "r²SCAN+rVV10", "starting_structure": "a measured one from the Crystallography Open Database"}, "ground_state": {"method": "r²SCAN+rVV10", "program": "dft", "energy_above_hull_meV_per_atom": 394, "band_gap_eV": 1.94, "magnetic_order": "none"}, "notes_on_the_results": {"notes": ["At their nearest, the two edges' k-points lie 0.28 Å⁻¹ apart.", "Spin–orbit coupling doesn't change the gap in r²SCAN on this structure, and so is taken not to change HSE06's.", "The remaining notes are on the crystal's structure and ground state.", "Its volume ends 6% smaller than in the measured structure from which it began. The calculation leaves out thermal and zero-point expansion."]}, "run_times": {"this_property": ["HSE06 single point with band energies (48 atoms, 24 k-points, bands at 5 k-points): 32 s on 32 vCPUs (Intel Xeon).", "r²SCAN single point, 2 runs (48 atoms): 9 s (24 k-points) and 26 s (108 k-points) on 16 vCPUs (Intel Xeon).", "r²SCAN single point with band energies, 3 runs (48 atoms, 24 k-points): from 13 s (bands at 15 k-points) to 28 s (bands at 94 k-points) on 16 vCPUs (Intel Xeon), summing to 60 s.", "r²SCAN+SOC single point with band energies (48 atoms, 24 k-points, with a search for the band edges over many further k-points): 47 s on 16 vCPUs (Intel Xeon).", "Together these used 55 vCPU-minutes.", "Of these, the runs added for a study of the band edges with spin–orbit coupling (methods run: r²SCAN, r²SCAN+SOC) used 38 vCPU-minutes.", "A calculation may also rest on runs that weren't added for it."]}}